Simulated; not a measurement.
{"formula": "Ba2Ti6O13", "space_group": "C2/m", "property": "dielectric response", "method": {"name": "r²SCAN+U (U = 1.4 eV on Ti) finite displacements for the vibrations and the Born charges, by forces and Berry phases, and HSE06 perturbation theory for the electronic permittivity, at 0 K, in its magnetic order and averaged over that order's domains", "program": "dft", "known_error": "In our tests of this method on magnetic insulators in which HSE06 gave a value, most of them with a U, the electronic permittivity was typically 5% from the measured one (12 crystals, whose mean errors reached 10%), and the static one typically 7% (15, many measured at room temperature, whose mean errors reached 21%)."}, "notes": ["The indices and the reflectance, at normal incidence, hold well below the gap and above the vibrations, and the polarisability is by Clausius and Mossotti's relation. A single permittivity is a mean over directions, and the single index and the reflectance follow from the mean electronic permittivity. The principal indices are listed lowest first, and the birefringence is their spread.", "Tensors have x along a and y in the plane of a and b, and a Born tensor is that of the atom at its site's listed position, with a row for each direction of the field. An element's sites are numbered in the structure's order.", "The listed frequencies are harmonic, at Γ and transverse, with each degenerate set given once. Stability away from Γ wasn't calculated.", "The remaining notes are on the crystal's structure and ground state.", "A non-collinear magnetic order, of which none was calculated, may be lower.", "r²SCAN+U can choose the wrong magnetic order, or give one to a crystal that really has none.", "A U can give moments to a compound with one d electron that really has none, as it does the metal SrVO₃, and VO₂, whose ions really pair."], "caution": "Some of these results are doubtful; see the notes after them.", "values": {"static_permittivity": 35.0, "electronic_permittivity": 6.14, "ionic_permittivity": 28.9, "refractive_index": 2.48, "principal_refractive_indices": [2.154, 2.517, 2.726], "birefringence": 0.572, "reflectance_below_the_gap": 0.18, "electronic_polarisability_Å3_per_formula_unit": 40.7, "static_permittivity_tensor": [[26.5, 0, 3.1], [0, 42.9, 0], [3.1, 0, 35.6]], "electronic_permittivity_tensor": [[5.53, 0, 0.85], [0, 7.43, 0], [0.85, 0, 5.45]], "born_charges_e": [{"site": "Ba", "mean": 3.1, "tensor": [[3.79, 0, -0.04], [0, 3.0, 0], [0.26, 0, 2.51]]}, {"site": "Ti1", "mean": 6.79, "tensor": [[6.2, 0, -0.05], [0, 8.44, 0], [0.58, 0, 5.72]]}, {"site": "Ti2", "mean": 4.76, "tensor": [[2.54, 0, 1.7], [0, 4.71, 0], [0.06, 0, 7.04]]}, {"site": "Ti3", "mean": 2.46, "tensor": [[2.73, 0, -1.53], [0, 0.76, 0], [-1.53, 0, 3.9]]}, {"site": "O1", "mean": -3.83, "tensor": [[-6.38, 0, -2.31], [0, -2.14, 0], [-2.4, 0, -2.97]]}, {"site": "O2", "mean": -2.64, "tensor": [[-2.66, 0, -0.92], [0, -1.53, 0], [-1.02, 0, -3.72]]}, {"site": "O3", "mean": -2.59, "tensor": [[-2.11, 0, -0.39], [0, -1.13, 0], [0.62, 0, -4.52]]}, {"site": "O4", "mean": -3.04, "tensor": [[-4.07, 0, 2.95], [0, -1.55, 0], [1.49, 0, -3.48]]}, {"site": "O5", "mean": -2.16, "tensor": [[-0.43, 0, 0.18], [0, -3.98, 0], [0.78, 0, -2.07]]}, {"site": "O6", "mean": -2.54, "tensor": [[-1.24, 0, -0.62], [0, -3.95, 0], [0.09, 0, -2.45]]}, {"site": "O7", "mean": -2.23, "tensor": [[-1.55, 0, -0.12], [0, -3.7, 0], [-0.13, 0, -1.44]]}], "infrared_active_frequencies_cm-1": [87, 107, 121, 133, 151, 184, 190, 234, 241, 264, 276, 283, 295, 296, 299, 332, 359, 392, 395, 408, 435, 448, 480, 490, 507, 562, 592, 675, 717, 838], "permittivity_that_each_adds": [2.9, 2.34, 2.33, 0.59, 0.07, 5.44, 3.24, 0.59, 3.4, 0.78, 0.0, 0.66, 0.05, 0.88, 0.71, 0.27, 0.07, 0.69, 0.41, 0.2, 0.53, 0.22, 0.08, 0.41, 0.49, 0.67, 0.15, 0.35, 0.27, 0.04], "other_optical_frequencies_cm-1": [78, 84, 85, 152, 153, 165, 183, 194, 219, 248, 250, 269, 269, 292, 301, 305, 343, 376, 391, 421, 468, 478, 485, 503, 505, 528, 604, 626, 692, 776], "highest_polar_longitudinal_frequency_cm-1": 899}, "structure": {"cell": {"a": 15.177, "b": 3.954, "c": 9.086, "beta": 98.39}, "sites": [["Ba", "4i", 0.4491, 0, 0.2246], ["Ti", "4i", 0.1206, 0, 0.0991], ["Ti", "4i", 0.1688, 0, 0.4435], ["Ti", "4i", 0.2472, 0, 0.7787], ["O", "2a", 0, 0, 0], ["O", "4i", 0.0709, 0, 0.3011], ["O", "4i", 0.13, 0, 0.6202], ["O", "4i", 0.1697, 0, 0.9201], ["O", "4i", 0.2357, 0, 0.2461], ["O", "4i", 0.2996, 0, 0.57], ["O", "4i", 0.3754, 0, 0.8896]], "relaxed_in": "r²SCAN+U (U = 1.4 eV on Ti)", "starting_structure": "a calculated one from the Materials Project"}, "ground_state": {"method": "r²SCAN+U", "program": "dft", "energy_above_hull_meV_per_atom": 0, "magnetic_order": "antiferromagnetic"}, "notes_on_the_results": {"notes": ["Perturbation theory here doesn't take r²SCAN with spin, so the electronic permittivity is HSE06's, on the same structure. The field's k-mesh was a little too coarse. So HSE06's response is corrected by half of the change that PBEsol+U shows from that mesh to a converged one, since HSE06's electronic permittivity changed by about that share in our tests. Uncorrected, the mean electronic permittivity is 6.12.", "Of the 28.9 that the ions add to the mean permittivity, 5.44 comes from the vibration at 184 cm⁻¹ (kinetic energy 87% Ti and 13% O), 3.40 from that at 241 cm⁻¹ (61% O and 38% Ti) and 3.24 from that at 190 cm⁻¹ (67% O and 33% Ti). The lowest vibration that adds 0.1 or more is at 87 cm⁻¹ (63% Ba, 20% O and 17% Ti), and adds 2.90. The polar vibrations' mean frequency, weighted by what each adds and taken over inverse squares, is 158 cm⁻¹.", "The lowest optical vibration's kinetic energy is 95% Ba, and the highest one's 83% O and 17% Ti.", "Where the gap without exact exchange is narrow or closed, as it is here, HSE06's electronic permittivity can be far off.", "Whether it has a gap depends on its magnetic state, since it is a metal in at least one other that was tried.", "The structure's symmetry forbids piezoelectricity.", "For comparison, the crystal was relaxed again and calculated wholly in PBEsol, with a U of 4 eV on Ti. Its volume there is 0.5% larger. That gives a mean electronic permittivity of 5.21 and a static one of 30.9, with the lowest vibration at 73 cm⁻¹. That relaxation, and any run in PBEsol with phonons or Berry phases, count in this record's times, but not in its values."]}, "run_times": {"this_property": ["r²SCAN+U finite-difference Γ-point phonons with their ground state (42 atoms, 48 k-points, spin-polarised): 3.8 h on 16 vCPUs (AMD EPYC).", "r²SCAN+U single point with Berry-phase polarisation, 64 runs (42 atoms, 100 k-points, spin-polarised): 7.6 to 17 min each on 16 vCPUs (AMD EPYC), summing to 13 h.", "HSE06 single point (42 atoms, 18 k-points, spin-polarised): 22 min on 16 vCPUs (AMD EPYC).", "HSE06 DFPT permittivity and Born charges with their ground state (42 atoms, 18 k-points, spin-polarised): 2.3 h on 32 vCPUs (AMD EPYC).", "PBEsol+U single point, 4 runs (42 atoms, spin-polarised): from 20 s (18 k-points) to 2.6 min (80 k-points) on 16 vCPUs, summing to 4.2 min.", "PBEsol+U search for the lowest filling of the orbitals (42 atoms, 8 k-points, spin-polarised, light settings): 52 s on 16 vCPUs (AMD EPYC).", "PBEsol+U single point with band energies, 4 runs (42 atoms, 80 k-points, spin-polarised): from 3.8 min (bands at 98 k-points) to 9.8 min (bands at 107 k-points) on 16 vCPUs, summing to 27 min.", "PBEsol+U DFPT permittivity and Born charges with their ground state (42 atoms, 18 k-points, spin-polarised): 12 min on 16 vCPUs (AMD EPYC).", "PBEsol+U DFPT permittivity and Born charges with their ground state (42 atoms, 48 k-points, 4×4×4 k-mesh for the field's response in a reduced basis, spin-polarised): 12 min on 32 vCPUs (AMD EPYC).", "PBEsol+U relaxation (42 atoms, 18 k-points, spin-polarised, 10 steps): 1.9 min on 16 vCPUs (AMD EPYC).", "PBEsol+U DFPT Γ-point phonons, permittivity and Born charges with their ground state (42 atoms, 36 k-points, 4×4×4 k-mesh for the field's response in a reduced basis, spin-polarised): 2.4 h on 32 vCPUs (AMD EPYC).", "Together these used 450 vCPU-hours."]}}